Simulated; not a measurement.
{"formula": "K2TlInCl4", "space_group": "P2/m", "property": "orbital make-up of the electronic states", "method": {"name": "r²SCAN+rVV10, with Löwdin's projections of the states", "program": "our DFT code", "known_error": "In our tests on 61 crystals, our DFT code and VASP agreed within 0.05 eV on a centre and 1 point on a share nine times in ten, but another choice of orbitals often changes a share by 10 to 60% of itself, and typically moves a centre by 0.1 eV, or by 0.3 for an early metal's d and 0.7 for a metal's p."}, "notes": ["Our DFT code projects the states on free atoms' orbitals, made orthogonal by Löwdin's method, and our own script averages over energy, so counts and shares are approximate.", "A shell's centre is the mean energy of the middle 80% of its filled states, over all its element's atoms, and its marks are the means around their 10% and 90% points. Its count includes its share of the bonds, so a formally empty shell has one too.", "Energies are from the valence-band top, and states are counted down to −17 eV. A shell may have gaps between its marks, so its centre is a mean and needn't be a level. Weight in a distant band can pull a mark far out, and the centre too.", "The shares of the highest filled and the lowest empty state are means over any states that are degenerate with them. Those within 0.3 eV can differ, since a flatter band nearby can outweigh that state.", "The rest of the states lies in shells that aren't named, such as most elements' outer s, or in no orbital, as between the atoms. Most metals' empty p shells aren't projected on, so their neighbours' counts and shares take in part of that weight.", "These states are calculated without spin–orbit coupling, which would split In 5p and Tl 6p.", "The remaining notes are on the crystal's structure and ground state.", "Without spin–orbit coupling, the gap in r²SCAN+rVV10 of a halide of Tl or Pb is typically about 10% too narrow.", "With spin–orbit coupling a gap in r²SCAN+rVV10 is usually too narrow, so it needn't be nearer the real one than the gap without."], "structure": {"cell": {"a": 7.652, "b": 4.419, "c": 7.806, "beta": 109.08}, "sites": [["K", "1a", 0, 0, 0], ["K", "1e", 0.5, 0.5, 0], ["Tl", "1f", 0, 0.5, 0.5], ["In", "1g", 0.5, 0, 0.5], ["Cl", "2m", 0.2543, 0, 0.7603], ["Cl", "2n", 0.2475, 0.5, 0.2399]], "relaxed_in": "r²SCAN+rVV10", "starting_structure": "a calculated one from the Alexandria database"}, "values": {"filled_shells": {"K 3p": {"electrons_per_atom": 6.0, "centre_eV": -12.4, "lower_mark_eV": -12.5, "upper_mark_eV": -12.3}, "Tl 6s": {"electrons_per_atom": 1.9, "centre_eV": -3.58, "lower_mark_eV": -4.7, "upper_mark_eV": -0.8}, "Tl 6p": {"electrons_per_atom": 0.8, "centre_eV": null, "lower_mark_eV": null, "upper_mark_eV": -2.2}, "In 5s": {"electrons_per_atom": 1.9, "centre_eV": -1.9, "lower_mark_eV": -3.9, "upper_mark_eV": 0.0}, "In 5p": {"electrons_per_atom": 0.8, "centre_eV": null, "lower_mark_eV": null, "upper_mark_eV": -2.2}, "Cl 3p": {"electrons_per_atom": 5.6, "centre_eV": -2.21, "lower_mark_eV": -3.2, "upper_mark_eV": -1.3}}, "shares_within_0.3_eV_of_the_valence_band_top_percent": {"In 5s": 49, "Cl 3p": 47, "the rest": 3}, "shares_within_0.3_eV_of_the_conduction_band_bottom_percent": {"In 5p": 41, "Tl 6p": 31, "Cl 3p": 8, "the rest": 19}, "shares_of_the_highest_filled_state_percent": {"In 5s": 52, "Cl 3p": 46, "the rest": 1}, "shares_of_the_lowest_empty_state_percent": {"In 5p": 34, "Tl 6p": 29, "the rest": 38}}, "ground_state": {"method": "r²SCAN+rVV10", "program": "our DFT code", "energy_above_hull_meV_per_atom": 53, "magnetic_order": "none"}, "notes_on_the_results": {"notes": ["Part of Tl 6p lies far down, among the s bands, which pull its lower mark down to −14.5 eV, and can pull its centre too, which comes out at −4.61 eV, so neither is given as a value.", "Part of In 5p lies far down, among the s bands, which pull its lower mark down to −14.5 eV, and can pull its centre too, which comes out at −4.44 eV, so neither is given as a value.", "The highest energy at which K 3p holds most of the states is −12.26 eV, and the next band begins 2.05 eV above that."]}, "run_times": {"this_property": ["Our DFT code, r²SCAN+rVV10 single point with density of states (8 atoms, 96 k-points, 832-point k-mesh for the density of states): 12 s on 16 vCPUs (AMD EPYC)."]}}